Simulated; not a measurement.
{"material": "amorphous SiO₂/largely crystalline HfO₂ with an oxide layer of 75% La and 25% Tl", "family": "dipole layers between amorphous silica and largely crystalline hafnia", "design": {"dopant": "Tl", "codopant": "La", "share": 75}, "added_cations_1e14_per_cm2": {"La": 5.44, "Tl": 1.81}, "method": "Learned potentials made this structure. NEP89 quenched the two films, and PET-MAD relaxed them, and then, with every mass set to 25 u, melted the middle of the stack at 5000 K, held it at 3200 K for 4.5 ps, cooled it to 1400 K in 9 ps and then to 100 K, and relaxed it. r²SCAN at 500 eV (PAW, Γ point, dipole correction) then relaxed it for up to 12 steps, towards 0.12 eV/Å. Atoms tagged 0 stayed where the potentials put them, and those tagged 2 moved as one body. The undoped stacks' and crystalline oxides' values were calculated beforehand in the DFT code, with the same PAW files. A threshold shift is the vacuum step of a blank, which is the same stack with a layer of HfO₂, less this stack's.", "check_against_measurements": "This method missed its check: for six elements, differences between mean shifts were 0.32 V off, where 0.25 was allowed and predicting no change gives 0.44. That supports a large change's direction, and not its size. The other quantities are unchecked. No measured shift was compared for Tl.", "limits": "There is no silicon channel, gate metal or fixed charge, and the layer was put at the interface by hand. The potentials have no explicit long-range electrostatics. PET-MAD's energies favour large dipoles more than r²SCAN's do, so it probably exaggerates differences between layers. The slab's free faces can set its gap. The melt's height is fixed by an assumed volume for each oxide, which the added thickness mostly repeats.", "note": "This is one small glass. Its step scatters from glass to glass by 0.6 to 1.2 V, depending on the layer, so only the mean of many is a prediction. A state's shares are as the DFT code divides it among the atoms, and another division would give other shares.", "zero_of_the_shifts": "The blank only adds HfO₂ to HfO₂, which should shift nothing, yet its vacuum step lies 0.26 ± 0.05 V from that of the stack with no layer, for an unknown cause. So the zero of these shifts is unsure by about that much, and those from the blank were mostly more negative than the measured ones.", "threshold_shift_of_all_cells_V": {"mean": -0.825, "standard_error": 0.069, "cells": 127, "mean_from_the_stack_with_no_layer": -0.556}, "r2SCAN": {"vacuum_step_hafnia_less_silica_eV": -0.594, "slab_gap_eV": 3.823, "highest_filled_state_shares": {"Si": 0.0, "O": 0.75, "Hf": 0.03, "Tl": 0.21, "La": 0.01}, "lowest_empty_state_shares": {"Si": 0.02, "O": 0.37, "Hf": 0.03, "Tl": 0.3, "La": 0.28}, "threshold_shift_V": -0.673, "largest_force_left_eV_per_angstrom": 0.528, "dopants": {"La": {"effective_coordination_number": 5.59, "oxygen_bond_angstrom": 2.463, "share_of_its_oxygens_on_Si": 0.33, "share_of_its_oxygens_on_Hf": 0.67}, "Tl": {"effective_coordination_number": 3.84, "oxygen_bond_angstrom": 2.683, "share_of_its_oxygens_on_Si": 0.44, "share_of_its_oxygens_on_Hf": 0.56}}, "Si_O_Si_bridges": 44, "oxygens_on_one_Si": 8, "O_O_bonds": 0}, "structure_from_the_learned_potentials": {"cell_angstrom": [10.5, 10.5, 30.0], "elements": "Si O Si O O O O O O Si O O Si O O O Si O O O Si O O O Si O O O O O Si O Si Si Si Si Si Si O O O O O Si Si O O O Si O O Si O Si Si O O Si O Si O O O O Si O O O O O Si O O O O Hf O O O O Hf O O Hf O Hf Hf O O O O O Hf O Hf O Hf O Hf Hf Hf O Hf O Hf O Hf O Hf O O Hf O O Hf O Hf O O O O O O Hf Hf Hf Hf O O O O Hf O O O O O O O O O Hf O O O O O O Tl O La La O O La O La La Tl La O O", "tags": "110101100111101110000000111110101111000111001001001010011001101110010001122221121222121211112112111212122211222112112211121112211222222211112212111111111111111111", "positions_angstrom": [[10.366, 5.418, 13.979], [0.907, 4.166, 13.561], [9.562, 9.841, 6.766], [0.658, 8.38, 11.764], [8.583, 8.67, 6.158], [9.639, 2.388, 12.658], [1.714, 1.828, 12.378], [3.155, 3.699, 8.321], [9.185, 4.072, 6.061], [3.925, 6.126, 11.577], [3.13, 0.753, 10.19], [9.69, 0.014, 11.644], [7.867, 7.911, 9.93], [2.905, 9.26, 8.054], [3.016, 8.751, 10.648], [6.065, 3.021, 10.546], [2.521, 9.848, 9.556], [1.441, 1.63, 7.757], [7.373, 2.01, 6.241], [2.531, 6.176, 7.771], [7.741, 3.559, 6.692], [5.068, 5.57, 8.051], [2.299, 7.861, 5.83], [6.284, 1.317, 8.512], [2.56, 2.102, 11.021], [1.485, 2.873, 10.075], [9.345, 8.529, 9.889], [4.516, 4.926, 12.481], [7.41, 0.886, 12.569], [8.574, 0.166, 7.783], [6.181, 8.046, 12.224], [7.752, 3.458, 8.348], [2.261, 8.368, 12.064], [7.111, 2.448, 9.456], [5.55, 3.656, 12.028], [8.734, 1.324, 11.809], [7.122, 0.737, 7.256], [2.515, 6.272, 6.153], [0.587, 4.054, 7.777], [5.141, 7.142, 11.375], [5.504, 2.728, 13.384], [3.442, 5.556, 10.163], [2.121, 0.061, 5.853], [1.067, 1.28, 6.188], [7.913, 5.822, 12.091], [4.037, 5.784, 5.677], [10.129, 0.573, 5.854], [0.928, 10.046, 9.727], [3.575, 5.255, 8.605], [0.416, 9.106, 7.278], [6.998, 4.527, 12.251], [7.108, 8.424, 6.857], [9.408, 5.67, 12.677], [5.492, 5.781, 6.49], [1.964, 9.177, 6.728], [6.966, 8.806, 10.974], [2.708, 6.821, 12.372], [1.657, 3.068, 8.493], [7.347, 8.009, 8.416], [0.601, 2.536, 13.361], [7.936, 6.399, 10.548], [6.373, 9.893, 6.698], [2.639, 9.328, 13.271], [3.918, 2.761, 11.503], [10.378, 9.385, 10.753], [0.985, 2.749, 5.479], [1.237, 5.369, 5.605], [8.365, 1.857, 10.304], [6.233, 7.219, 6.224], [6.572, 4.59, 6.164], [0.334, 4.105, 6.176], [7.245, 7.054, 12.973], [8.716, 6.191, 18.322], [2.237, 8.119, 22.701], [0.474, 3.186, 24.516], [3.986, 7.005, 22.988], [5.731, 5.599, 22.502], [0.697, 9.553, 20.01], [3.224, 9.571, 19.379], [7.49, 0.379, 24.453], [9.845, 2.751, 19.092], [3.982, 3.19, 24.514], [0.48, 0.376, 24.459], [3.979, 1.754, 22.989], [6.394, 9.715, 17.475], [0.486, 7.002, 22.994], [9.328, 5.75, 20.206], [7.477, 3.188, 24.512], [3.6, 1.917, 20.885], [3.136, 6.176, 15.713], [7.696, 1.368, 20.717], [10.406, 3.075, 17.242], [9.228, 4.338, 24.089], [0.793, 1.823, 14.774], [5.677, 6.095, 20.42], [2.224, 0.342, 22.504], [10.344, 9.291, 17.974], [3.005, 6.019, 18.61], [6.518, 2.554, 19.546], [2.227, 4.337, 24.089], [4.474, 10.26, 17.792], [5.729, 2.87, 22.694], [7.406, 8.048, 17.878], [3.978, 5.629, 24.455], [0.475, 1.752, 22.987], [3.992, 8.437, 24.516], [9.228, 10.463, 20.474], [5.342, 4.244, 19.843], [5.73, 4.339, 24.083], [7.485, 8.438, 24.514], [5.736, 8.122, 22.692], [2.18, 7.669, 19.701], [0.289, 1.601, 20.84], [9.228, 5.598, 22.508], [2.166, 0.618, 20.278], [3.389, 0.746, 16.467], [9.238, 9.59, 24.085], [9.239, 8.12, 22.7], [5.696, 7.199, 18.808], [8.632, 8.885, 19.424], [8.966, 8.646, 16.725], [0.49, 8.435, 24.521], [1.122, 7.715, 17.956], [4.577, 6.471, 17.107], [1.549, 1.739, 16.662], [7.481, 1.754, 22.983], [5.738, 9.587, 24.084], [3.859, 6.873, 20.884], [7.74, 2.795, 18.027], [5.733, 0.345, 22.502], [7.476, 5.631, 24.461], [7.485, 7.005, 22.988], [3.982, 0.379, 24.457], [2.227, 2.866, 22.704], [9.234, 0.345, 22.497], [2.222, 5.594, 22.506], [9.565, 0.72, 18.624], [8.504, 3.952, 20.12], [3.996, 8.431, 16.882], [1.809, 1.867, 18.771], [0.48, 5.627, 24.466], [2.237, 9.588, 24.089], [0.5, 4.46, 19.502], [9.228, 2.872, 22.696], [5.261, 1.381, 18.705], [9.494, 4.923, 15.259], [7.546, 6.666, 20.877], [6.577, 6.865, 16.454], [7.867, 0.916, 16.284], [0.889, 10.219, 16.613], [2.728, 4.053, 20.265], [0.991, 5.292, 16.978], [2.402, 3.557, 16.44], [5.541, 9.086, 13.217], [5.234, 0.627, 12.319], [0.608, 6.877, 20.75], [3.865, 4.031, 14.82], [2.27, 8.502, 15.381], [9.102, 8.745, 14.192], [7.644, 4.777, 16.583], [5.278, 4.612, 16.481], [0.637, 6.717, 14.573]]}, "structure_after_r2SCAN": {"cell_angstrom": [10.5, 10.5, 30.0], "elements": "Si O Si O O O O O O Si O O Si O O O Si O O O Si O O O Si O O O O O Si O Si Si Si Si Si Si O O O O O Si Si O O O Si O O Si O Si Si O O Si O Si O O O O Si O O O O O Si O O O O Hf O O O O Hf O O Hf O Hf Hf O O O O O Hf O Hf O Hf O Hf Hf Hf O Hf O Hf O Hf O Hf O O Hf O O Hf O Hf O O O O O O Hf Hf Hf Hf O O O O Hf O O O O O O O O O Hf O O O O O O Tl O La La O O La O La La Tl La O O", "tags": "110101100111101110000000111110101111000111001001001010011001101110010001122221121222121211112112111212122211222112112211121112211222222211112212111111111111111111", "positions_angstrom": [[10.254, 4.914, 13.773], [0.769, 3.598, 13.434], [9.562, 9.841, 6.766], [0.752, 8.379, 11.833], [8.583, 8.67, 6.158], [9.256, 1.901, 12.83], [1.12, 1.301, 11.979], [3.155, 3.699, 8.321], [9.185, 4.072, 6.061], [4.01, 5.989, 11.591], [3.06, 0.7, 10.114], [9.395, -0.252, 11.394], [7.96, 7.688, 9.86], [2.905, 9.26, 8.054], [3.086, 8.683, 10.613], [5.88, 3.031, 10.506], [2.509, 9.77, 9.546], [1.441, 1.63, 7.757], [7.373, 2.01, 6.241], [2.531, 6.176, 7.771], [7.741, 3.559, 6.692], [5.068, 5.57, 8.051], [2.299, 7.861, 5.83], [6.284, 1.317, 8.512], [2.3, 1.855, 11.043], [1.504, 2.888, 10.077], [9.512, 8.122, 9.862], [4.58, 4.686, 12.366], [7.004, 0.632, 12.117], [8.574, 0.166, 7.783], [6.381, 7.852, 12.226], [7.752, 3.458, 8.348], [2.37, 8.285, 12.031], [7.031, 2.466, 9.46], [5.776, 3.551, 12.088], [8.468, 1.049, 11.676], [7.122, 0.737, 7.256], [2.515, 6.272, 6.153], [0.587, 4.054, 7.777], [5.234, 6.993, 11.466], [5.619, 2.603, 13.391], [3.456, 5.554, 10.159], [2.121, 0.061, 5.853], [1.067, 1.28, 6.188], [8.084, 5.608, 11.901], [4.037, 5.784, 5.677], [10.129, 0.573, 5.854], [0.912, 9.886, 9.717], [3.575, 5.255, 8.605], [0.416, 9.106, 7.278], [7.208, 4.311, 12.227], [7.108, 8.424, 6.857], [9.6, 5.327, 12.336], [5.492, 5.781, 6.49], [1.964, 9.177, 6.728], [7.118, 8.55, 10.942], [2.783, 6.72, 12.372], [1.657, 3.068, 8.493], [7.347, 8.009, 8.416], [0.327, 1.988, 13.223], [7.94, 6.122, 10.356], [6.373, 9.893, 6.698], [2.864, 9.178, 13.248], [3.463, 2.311, 12.027], [10.366, 9.189, 10.716], [0.985, 2.749, 5.479], [1.237, 5.369, 5.605], [8.298, 1.925, 10.312], [6.233, 7.219, 6.224], [6.572, 4.59, 6.164], [0.334, 4.105, 6.176], [7.488, 6.811, 12.846], [8.39, 5.244, 18.033], [1.843, 7.167, 22.427], [0.08, 2.233, 24.242], [3.592, 6.053, 22.714], [5.338, 4.646, 22.228], [0.386, 8.647, 19.711], [2.93, 8.705, 19.216], [7.096, -0.574, 24.179], [9.518, 1.882, 18.712], [3.588, 2.237, 24.24], [0.087, -0.576, 24.185], [3.586, 0.802, 22.716], [6.132, 8.767, 17.361], [0.092, 6.05, 22.72], [8.958, 4.832, 19.933], [7.084, 2.236, 24.238], [3.241, 0.996, 20.596], [2.889, 5.435, 15.438], [7.295, 0.457, 20.442], [10.116, 2.217, 16.882], [8.835, 3.386, 23.815], [0.793, 1.179, 14.495], [5.3, 5.208, 20.166], [1.831, -0.61, 22.23], [10.036, 8.468, 17.683], [2.654, 5.138, 18.341], [6.26, 1.771, 19.267], [1.834, 3.385, 23.816], [4.23, 9.354, 17.698], [5.336, 1.918, 22.42], [7.167, 7.059, 17.623], [3.585, 4.677, 24.182], [0.082, 0.8, 22.713], [3.599, 7.485, 24.242], [8.835, 9.596, 20.188], [4.981, 3.368, 19.57], [5.337, 3.387, 23.81], [7.092, 7.486, 24.24], [5.343, 7.17, 22.419], [1.806, 6.814, 19.472], [-0.102, 0.652, 20.577], [8.835, 4.646, 22.235], [1.78, -0.278, 20.046], [3.091, -0.216, 16.362], [8.845, 8.638, 23.811], [8.846, 7.168, 22.427], [5.414, 6.279, 18.549], [8.369, 7.971, 19.145], [8.666, 7.758, 16.456], [0.097, 7.482, 24.248], [0.855, 6.915, 17.665], [4.281, 5.57, 16.89], [1.346, 0.958, 16.447], [7.088, 0.802, 22.709], [5.345, 8.635, 23.81], [3.478, 5.986, 20.61], [7.47, 2.019, 17.715], [5.34, -0.607, 22.228], [7.083, 4.678, 24.187], [7.092, 6.053, 22.715], [3.589, -0.574, 24.184], [1.833, 1.914, 22.43], [8.841, -0.608, 22.224], [1.829, 4.642, 22.232], [9.196, -0.149, 18.339], [8.172, 3.015, 19.874], [3.769, 7.576, 16.724], [1.405, 1.038, 18.55], [0.086, 4.675, 24.192], [1.844, 8.635, 23.816], [0.142, 3.587, 19.175], [8.834, 1.92, 22.422], [5.084, 0.552, 18.365], [9.237, 4.356, 14.898], [7.18, 5.747, 20.603], [6.27, 5.955, 16.169], [7.273, -0.001, 16.15], [0.514, 9.451, 16.288], [2.374, 3.14, 19.921], [0.669, 4.518, 16.765], [2.182, 2.773, 16.305], [5.836, 8.851, 13.305], [4.896, 0.314, 12.614], [0.227, 5.966, 20.464], [3.429, 3.42, 14.461], [2.137, 7.836, 15.223], [9.206, 8.551, 14.149], [7.265, 3.85, 16.04], [4.923, 3.75, 16.214], [0.508, 6.149, 14.471]]}, "run_times": ["melt and quench of 2 cells with the learned potential PET-MAD, 64 runs (162 atoms): 4,202 to 8,250 s each on 4 vCPUs (AMD EPYC).", "r²SCAN relaxation, 127 runs (162 atoms): 141 to 1,299 s each on 16 vCPUs (AMD EPYC, Intel Xeon).", "HSE06 single point, 4 runs (162 atoms): 503 to 770 s each on 16 vCPUs (AMD EPYC, Intel Xeon)."]}